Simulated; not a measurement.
{"formula": "C15H11ClN4", "space_group": "P-1", "property": "effective masses", "method": {"name": "r²SCAN+rVV10 without spin–orbit coupling or phonons, as the bare bands' conductivity masses, averaged over each edge's carriers at 300 K", "program": "The DFT code and BoltzTraP2 26.3.1", "known_error": "We have no test on crystals of molecules or on bands as narrow as its electrons', whose masses depend strongly on the functional, and whose real carriers often hop as small polarons."}, "notes": ["A carrier's mass is the harmonic mean over directions.", "The distance to the next band is the least at one k-point, among the states within 0.1 eV of the edge.", "Values are capped at 50 mₑ. A heavier mass is only rough, and the interpolation's noise can make it far too light.", "Coordinates of k are in the reciprocal axes of the conventional cell.", "The remaining notes are on the crystal's structure and ground state.", "In a crystal of molecules, the gap in r²SCAN+rVV10 was typically 35 to 45% narrower than by G₀W₀ in our tests."], "caution": "Some of these results are doubtful; see the notes after them.", "values": {"electron_mass_mₑ": 6.3, "electron_masses_by_direction_mₑ": {"at 19° from the normal to the ac plane": 3.8, "at 6° from [111]": 5.9, "at 20° from the normal to the bc plane": 22}, "electron_density_of_states_mass_mₑ": 6.9, "effective_density_of_conduction_states_at_300_K_per_cm3": 4.5e+20, "conduction_bottom_at": "zone-boundary point k = (0.5, 0, 0)", "distance_to_the_next_conduction_band_eV": 0.0, "hole_mass_mₑ": 2.4, "hole_masses_by_direction_mₑ": {"at 7° from [1−11]": 0.88, "at 16° from b": 12, "at 23° from the normal to the bc plane": "over 50"}, "hole_density_of_states_mass_mₑ": 7.1, "effective_density_of_valence_states_at_300_K_per_cm3": 4.7e+20, "valence_top_at": "Γ", "distance_to_the_next_valence_band_eV": 0.13}, "structure": {"cell": {"a": 6.631, "b": 7.132, "c": 13.776, "alpha": 78.08, "beta": 76.58, "gamma": 75.14}, "sites": [["C", "2i", 0.0016, 0.0608, 0.1641], ["C", "2i", 0.0098, 0.5508, 0.1734], ["C", "2i", 0.1066, 0.2583, 0.9778], ["C", "2i", 0.1054, 0.7639, 0.981], ["C", "2i", 0.1506, 0.3664, 0.8803], ["C", "2i", 0.2132, 0.0876, 0.1225], ["C", "2i", 0.2187, 0.5748, 0.1327], ["C", "2i", 0.2271, 0.7862, 0.5926], ["C", "2i", 0.2582, 0.8427, 0.489], ["C", "2i", 0.2663, 0.68, 0.0379], ["C", "2i", 0.3671, 0.2733, 0.5221], ["C", "2i", 0.3954, 0.3299, 0.4181], ["C", "2i", 0.4007, 0.7003, 0.6396], ["C", "2i", 0.4615, 0.8146, 0.4285], ["C", "2i", 0.4916, 0.8814, 0.3204], ["H", "2i", 0.0253, 0.5326, 0.752], ["H", "2i", 0.0322, 0.0234, 0.7612], ["H", "2i", 0.0672, 0.8132, 0.6369], ["H", "2i", 0.1252, 0.9119, 0.4518], ["H", "2i", 0.2577, 0.3949, 0.3834], ["H", "2i", 0.3127, 0.3828, 0.8503], ["H", "2i", 0.3431, 0.508, 0.1763], ["H", "2i", 0.3474, 0.118, 0.7216], ["H", "2i", 0.3777, 0.6607, 0.7212], ["H", "2i", 0.426, 0.702, 0.0064], ["H", "2i", 0.478, 0.961, 0.8571], ["N", "2i", 0.1524, 0.868, 0.8867], ["N", "2i", 0.265, 0.1804, 0.0305], ["N", "2i", 0.331, 0.944, 0.2755], ["N", "2i", 0.3731, 0.0165, 0.1766], ["Cl", "2i", 0.1097, 0.3099, 0.5916]], "relaxed_in": "r²SCAN+rVV10", "starting_structure": "a measured one from the Crystallography Open Database"}, "ground_state": {"method": "r²SCAN+rVV10", "program": "dft", "energy_above_hull_meV_per_atom": 283, "magnetic_order": "none"}, "notes_on_the_results": {"notes": ["Holes, whose edge lies at Γ: 0.88 mₑ at 7° from [1−11], 11.6 at 16° from b and 120 at 23° from the normal to the bc plane, with a harmonic mean of 2.43. Their density-of-states mass, with all bands and valleys, is 7.10 mₑ. At the edge's own wavevector, the next band lies 0.42 eV lower. Among the states within 0.1 eV of the edge, that vertical distance falls to about 0.13 eV.", "A check of the slopes at some points suggests that the interpolation makes the holes about 8% too heavy."]}, "run_times": {"this_property": ["r²SCAN+rVV10 single point with band energies, 5 runs (62 atoms, 24 k-points): from 14 s (bands at 53 k-points) to 2.0 min (bands at 320 k-points) on 16 vCPUs, summing to 4.8 min.", "BoltzTraP2, band interpolation and Boltzmann transport (62 atoms, 6 bands, 591 irreducible k-points): 5 s on 4 vCPUs (Intel Xeon).", "Together these used 76 vCPU-minutes."]}}